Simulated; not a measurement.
{"formula": "Sr2ZnP2", "space_group": "Ibam", "property": "point defect", "of": {"defect": "interstitial P"}, "method": {"name": "HSE06 supercell at one k-point, with the atoms held where r²SCAN+rVV10 left them after a search in PBEsol, and corrected for its size", "program": "VASP 6.6.1, with our DFT code for the band gap and the permittivities, and pydefect 0.10.1 for the correction"}, "notes": ["Charges from +3 to −3 were calculated, in a supercell of 50 atoms whose images lie 11.6 Å apart. There, at one mean-value k-point, away from Γ, VASP relaxed 23 defect structures with PBEsol, and then, with r²SCAN+rVV10, the best at each charge that the defect held. A relaxation stops, often at its first step in the second functional, once it is predicted to gain under 4 meV more in the first or 8 meV in the second, and that gain is counted. One that runs out of steps may have up to 50 meV left. The size correction (after Kumagai and Oba) uses a static permittivity of 14 to 21 by axis.", "Only its likeliest places were calculated, so a lower one may have been missed. Only the nearest neighbours are listed, so longer bonds may be left out."], "caution": "The crystal's structure or ground state is in some doubt; see the notes after the results.", "structure": {"cell": {"a": 6.443, "b": 12.456, "c": 6.173}, "sites": [["Sr", "8j", 0.1912, 0.3594, 0], ["Zn", "4a", 0, 0, 0.25], ["P", "8j", 0.2089, 0.1109, 0]], "relaxed_in": "r²SCAN+rVV10", "starting_structure": "a calculated one from the Open Quantum Materials Database"}, "values": {"host_band_gap_eV": 1.4, "stable_charges": [1, -1], "transition_levels": [{"charges": "+1/-1", "above_valence_band_eV": 0.72, "below_conduction_band_eV": 0.68}]}, "ground_state": {"method": "r²SCAN+rVV10", "program": "our DFT code", "energy_above_hull_meV_per_atom": 0, "magnetic_order": "none"}, "notes_on_the_results": {"notes": ["VASP then ran HSE06 on five of the defect's structures and on the perfect cell, with the atoms held. Those are the states that were stable in r²SCAN or might become so, and the hybrid hasn't tested any other charge. The valence-band top is the perfect cell's highest level, moved by r²SCAN's step from its k-point to the true top, and the gap of 1.4 eV is HSE06's by our DFT code.", "As the Fermi level rises through the gap, the defect's charge goes from +1 to −1. (+1/−1) lies 0.72 eV above the valence-band top and 0.68 eV below the conduction-band bottom. It takes more than one electron at once (negative U), and there the charge 0 lies 0.16 eV higher.", "Counting from the valence-band top, the study from r²SCAN+rVV10's energies, in the same gap, has (+1/−1) at 0.67 eV.", "At a charge of −1, it has 1 P at 2.17 Å and 1 Zn at 2.27 Å. At a charge of +1, it has 2 P at 2.25 Å and 1 Zn at 2.61 Å.", "The remaining notes are on the crystal's structure and ground state.", "At its size, the gap in r²SCAN+rVV10 is typically 20 to 40% too narrow, by our tests, and can be under half the real one."], "on_the_method": {"known_error": "This sort of defect wasn't checked systematically, but donors' levels deeper than 0.1 eV were 0.3 eV from measured ones on average, and anion vacancies' 0.5 eV."}}, "run_times": {"this_property": ["Our DFT code, r²SCAN single point, 2 runs (10 atoms): 10 s (36 k-points) and 14 s (147 k-points) on 4 vCPUs (AMD EPYC).", "Our DFT code, r²SCAN single point with band energies, 2 runs (10 atoms, 36 k-points): 8 s (bands at 8 k-points) and 21 s (bands at 63 k-points) on 4 vCPUs (AMD EPYC).", "Our DFT code, HSE06 single point with band energies (10 atoms, 75 k-points, bands at 1 k-point): 2.1 min on 16 vCPUs (Intel Xeon).", "Our DFT code, r²SCAN single point with band energies (10 atoms, 75 k-points, bands at 4 k-points): 10 s on 4 vCPUs (Intel Xeon).", "Our DFT code, r²SCAN DFPT Γ-point phonons, permittivity and Born charges with their ground state (10 atoms, 96 k-points, further k-points of its own for the field's response): 40 s on 16 vCPUs (Intel Xeon).", "pydefect, finite-size charge corrections, 31 runs: 1 to 2 s each on 4 vCPUs, summing to 41 s.", "Its runs, timed or not, include those on the perfect crystal, and the semilocal search for the defect's structures."]}}